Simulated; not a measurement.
{"material": "amorphous SiO₂/largely crystalline HfO₂ with an oxide layer of 50% Tb and 50% Tm", "family": "dipole layers between amorphous silica and largely crystalline hafnia", "design": {"dopant": "Tb", "codopant": "Tm", "share": 50}, "added_cations_1e14_per_cm2": {"Tb": 3.63, "Tm": 3.63}, "method": "Learned potentials made this structure. NEP89 quenched the two films, and PET-MAD relaxed them, and then, with every mass set to 25 u, melted the middle of the stack at 5000 K, held it at 3200 K for 4.5 ps, cooled it to 1400 K in 9 ps and then to 100 K, and relaxed it. r²SCAN in our DFT code at 500 eV (PAW, Γ point, dipole correction) then relaxed it for up to 12 steps, towards 0.12 eV/Å. Atoms tagged 0 stayed where the potentials put them, and those tagged 2 moved as one body. The undoped stacks' and crystalline oxides' values were calculated beforehand in our DFT code, with the same PAW files. A threshold shift is the vacuum step of a blank, which is the same stack with a layer of HfO₂, less this stack's. The learned potential is poor for open 4f shells, so it melted Y in place of Tb, and only the DFT relaxation tells the two apart. There Tb is trivalent, with its 4f electrons held in the core, so their levels are left out of the gap. The learned potential is poor for open 4f shells, so it melted Lu in place of Tm, and only the DFT relaxation tells the two apart. There Tm is trivalent, with its 4f electrons held in the core, so their levels are left out of the gap.", "check_against_measurements": "This method missed its check: for six elements, differences between mean shifts were 0.32 V off, where 0.25 was allowed and predicting no change gives 0.44. That supports a large change's direction, and not its size. The other quantities are unchecked. No measured shift was compared for Tb. No measured shift was compared for Tm.", "limits": "There is no silicon channel, gate metal or fixed charge, and the layer was put at the interface by hand. The potentials have no explicit long-range electrostatics. PET-MAD's energies favour large dipoles more than r²SCAN's do, so it probably exaggerates differences between layers. The slab's free faces can set its gap. The melt's height is fixed by an assumed volume for each oxide, which the added thickness mostly repeats.", "note": "This is one small glass. Its step scatters from glass to glass by 0.6 to 1.2 V, depending on the layer, so only the mean of many is a prediction. A state's shares are as our DFT code divides it among the atoms, and another division would give other shares.", "caution": "Some of these results are doubtful; see the notes after them.", "zero_of_the_shifts": "The blank only adds HfO₂ to HfO₂, which should shift nothing, yet its vacuum step lies 0.26 ± 0.05 V from that of the stack with no layer, for an unknown cause. So the zero of these shifts is unsure by about that much, and those from the blank were mostly more negative than the measured ones.", "threshold_shift_of_all_cells_V": {"mean": -0.295, "standard_error": 0.077, "cells": 128, "mean_from_the_stack_with_no_layer": -0.03}, "r2SCAN": {"vacuum_step_hafnia_less_silica_eV": 0.337, "slab_gap_eV": 2.652, "highest_filled_state_shares": {"Si": 0.0, "O": 0.95, "Hf": 0.04, "Tm": 0.01, "Tb": 0.0}, "lowest_empty_state_shares": {"Si": 0.49, "O": 0.51, "Hf": 0.0, "Tm": 0.0, "Tb": 0.0}, "threshold_shift_V": -1.741, "largest_force_left_eV_per_angstrom": 0.037, "dopants": {"Tb": {"effective_coordination_number": 5.23, "oxygen_bond_angstrom": 2.283, "share_of_its_oxygens_on_Si": 0.45, "share_of_its_oxygens_on_Hf": 0.55}, "Tm": {"effective_coordination_number": 4.85, "oxygen_bond_angstrom": 2.217, "share_of_its_oxygens_on_Si": 0.42, "share_of_its_oxygens_on_Hf": 0.58}}, "Si_O_Si_bridges": 41, "oxygens_on_one_Si": 12, "O_O_bonds": 0}, "structure_from_the_learned_potentials": {"cell_angstrom": [10.5, 10.5, 29.0], "elements": "Si O Si O O Si Si O Si O O O O Si O Si O O O O Si O Si O O Si Si Si O O O O Si O O Si O O O Si O O O Si O Si O O O O O O O Si Si O O O O O O O Si Si Si O Si O O Si O O O Hf O O O Hf Hf O Hf O O O O O O O O O O Hf O O O Hf O O O Hf O O O O O Hf O O O Hf O Hf O Hf Hf O Hf O O O O O Hf Hf O Hf Hf O O O Hf O Hf Hf O O Hf O O O Hf O Hf Hf O O Tm O O O O Tb O Tm O Tb O O Tb Tm O O Tb Tm", "tags": "00001100011011111111101000011110101011010100110101001100111000000000110012211121221212212221111111212211222122122122121112221111221221122122211111111111111111111111", "positions_angstrom": [[4.75, 7.036, 8.564], [2.42, 5.132, 5.818], [0.911, 1.338, 6.083], [9.968, 1.146, 5.314], [5.476, 0.634, 12.083], [7.922, 6.502, 8.565], [4.015, 5.354, 6.196], [6.361, 6.863, 8.774], [9.177, 10.267, 5.747], [1.306, 7.855, 10.417], [4.703, 7.531, 15.234], [8.077, 5.046, 7.916], [2.164, 5.296, 13.223], [2.946, 0.06, 9.611], [7.075, 4.682, 13.592], [9.633, 0.809, 11.468], [2.946, 5.152, 10.446], [7.257, 4.517, 16.101], [4.345, 0.685, 9.04], [2.142, 9.418, 8.757], [1.784, 4.774, 9.317], [4.184, 5.686, 7.804], [2.88, 8.15, 10.835], [8.884, 2.545, 8.028], [4.571, 6.675, 5.407], [6.017, 2.934, 6.17], [1.333, 4.062, 6.411], [6.658, 1.457, 11.42], [3.194, 7.234, 12.16], [10.365, 10.175, 12.375], [3.222, 9.723, 11.053], [9.097, 10.41, 7.387], [8.245, 4.585, 14.769], [2.568, 8.235, 5.427], [2.038, 1.324, 10.115], [8.727, 3.839, 7.055], [4.735, 5.029, 12.37], [9.702, 0.666, 9.829], [7.56, 3.459, 5.966], [0.549, 10.203, 13.909], [10.188, 4.301, 6.418], [9.126, 3.192, 14.7], [1.618, 2.688, 5.577], [0.97, 7.788, 8.779], [1.191, 6.158, 8.693], [1.446, 2.442, 11.116], [4.386, 8.223, 7.503], [2.418, 2.568, 12.413], [6.209, 0.022, 7.422], [0.957, 3.769, 10.287], [0.701, 8.116, 7.245], [10.209, 9.089, 5.226], [9.295, 5.815, 14.755], [3.228, 5.526, 12.03], [6.171, 10.5, 5.792], [0.667, 1.459, 7.682], [9.138, 7.376, 8.942], [5.083, 2.857, 13.883], [4.053, 7.492, 9.899], [5.818, 1.536, 5.331], [7.659, 10.104, 5.217], [1.819, 3.884, 7.933], [4.148, 8.184, 5.881], [5.887, 1.155, 8.532], [1.2, 8.951, 5.941], [4.926, 4.071, 5.778], [9.696, 1.158, 8.273], [5.078, 9.391, 5.291], [6.833, 1.209, 9.804], [5.817, 3.904, 12.885], [1.77, 10.483, 5.952], [5.759, 2.565, 7.741], [4.045, 0.725, 19.914], [4.202, 2.47, 23.359], [0.202, 9.473, 21.771], [6.535, 4.187, 20.128], [6.576, 2.433, 18.154], [5.107, 9.438, 19.715], [6.868, 7.719, 22.256], [4.578, 0.528, 15.206], [4.204, 5.968, 23.358], [3.059, 0.72, 23.781], [3.909, 9.513, 17.868], [5.501, 7.718, 23.728], [9.323, 7.723, 19.965], [0.204, 5.972, 21.77], [5.452, 9.472, 21.772], [1.363, 9.571, 18.157], [0.249, 4.219, 23.725], [7.978, 2.469, 21.967], [7.98, 5.97, 21.965], [10.437, 9.457, 19.645], [9.064, 9.421, 18.002], [7.276, 7.656, 16.395], [6.525, 9.473, 18.255], [5.111, 6.012, 19.673], [3.982, 2.165, 17.76], [1.375, 0.721, 20.125], [8.308, 4.22, 23.778], [0.152, 5.902, 19.596], [5.449, 2.471, 21.772], [3.06, 7.72, 23.78], [1.731, 5.781, 18.251], [1.336, 7.723, 19.965], [0.199, 2.468, 21.768], [9.454, 2.468, 23.355], [3.058, 4.22, 23.783], [9.362, 6.359, 17.85], [5.5, 4.219, 23.728], [9.456, 9.469, 23.359], [6.587, 0.744, 20.115], [9.453, 5.968, 23.356], [0.252, 0.721, 23.728], [7.833, 0.684, 18.457], [1.617, 4.22, 22.255], [2.73, 9.471, 21.968], [2.754, 4.056, 17.563], [5.452, 5.969, 21.771], [7.306, 0.686, 16.268], [6.536, 7.731, 20.127], [9.423, 4.211, 19.594], [8.31, 0.722, 23.783], [4.204, 9.47, 23.357], [6.867, 0.72, 22.257], [9.348, 0.739, 19.845], [7.876, 7.742, 18.518], [2.514, 7.757, 18.194], [3.956, 7.756, 19.893], [2.727, 2.471, 21.97], [2.731, 5.969, 21.969], [5.198, 2.546, 19.645], [5.5, 0.721, 23.73], [1.616, 0.719, 22.253], [2.634, 0.689, 18.481], [1.293, 4.169, 20.205], [7.979, 9.47, 21.975], [1.619, 7.72, 22.254], [4.079, 4.276, 19.367], [8.31, 7.717, 23.782], [0.251, 7.721, 23.727], [6.866, 4.22, 22.254], [9.219, 2.151, 17.72], [5.653, 6.109, 16.38], [0.079, 2.506, 19.614], [1.482, 7.543, 16.244], [2.026, 9.517, 13.817], [3.868, 1.01, 13.293], [4.251, 6.632, 17.736], [1.501, 2.412, 18.152], [10.484, 2.156, 11.806], [6.432, 3.066, 11.626], [5.697, 9.43, 16.187], [8.12, 1.0, 11.991], [9.76, 7.512, 15.983], [1.826, 3.903, 15.859], [0.929, 3.518, 14.058], [0.667, 1.257, 14.471], [6.613, 5.976, 18.263], [5.49, 2.386, 16.073], [7.86, 4.187, 18.26], [9.969, 9.558, 14.971], [4.526, 4.415, 16.397], [2.669, 7.478, 14.47], [9.318, 1.275, 15.745]]}, "structure_after_r2SCAN": {"cell_angstrom": [10.5, 10.5, 29.0], "elements": "Si O Si O O Si Si O Si O O O O Si O Si O O O O Si O Si O O Si Si Si O O O O Si O O Si O O O Si O O O Si O Si O O O O O O O Si Si O O O O O O O Si Si Si O Si O O Si O O O Hf O O O Hf Hf O Hf O O O O O O O O O O Hf O O O Hf O O O Hf O O O O O Hf O O O Hf O Hf O Hf Hf O Hf O O O O O Hf Hf O Hf Hf O O O Hf O Hf Hf O O Hf O O O Hf O Hf Hf O O Tm O O O O Tb O Tm O Tb O O Tb Tm O O Tb Tm", "tags": "00001100011011111111101000011110101011010100110101001100111000000000110012211121221212212221111111212211222122122122121112221111221221122122211111111111111111111111", "positions_angstrom": [[4.75, 7.036, 8.564], [2.42, 5.132, 5.818], [0.911, 1.338, 6.083], [9.968, 1.146, 5.314], [5.463, 0.482, 11.988], [7.921, 6.497, 8.581], [4.015, 5.354, 6.196], [6.361, 6.863, 8.774], [9.177, 10.267, 5.747], [1.29, 7.861, 10.406], [4.465, 7.313, 15.034], [8.077, 5.046, 7.916], [1.991, 5.234, 13.076], [2.936, 0.05, 9.585], [6.95, 4.554, 13.398], [9.566, 0.768, 11.424], [2.913, 5.13, 10.371], [7.02, 4.302, 15.901], [4.338, 0.691, 9.037], [2.146, 9.403, 8.736], [1.727, 4.77, 9.301], [4.184, 5.686, 7.804], [2.863, 8.135, 10.834], [8.884, 2.545, 8.028], [4.571, 6.675, 5.407], [6.017, 2.934, 6.17], [1.333, 4.062, 6.411], [6.608, 1.371, 11.367], [3.154, 7.17, 12.113], [10.286, 10.08, 12.235], [3.187, 9.722, 11.049], [9.097, 10.41, 7.387], [8.054, 4.391, 14.617], [2.568, 8.235, 5.427], [1.998, 1.306, 10.043], [8.727, 3.839, 7.055], [4.615, 4.936, 12.303], [9.659, 0.632, 9.796], [7.56, 3.459, 5.966], [0.404, 10.066, 13.796], [10.188, 4.301, 6.418], [8.902, 2.987, 14.534], [1.618, 2.688, 5.577], [0.97, 7.788, 8.779], [1.146, 6.153, 8.677], [1.384, 2.409, 11.05], [4.386, 8.223, 7.503], [2.339, 2.502, 12.343], [6.209, 0.022, 7.422], [0.891, 3.754, 10.252], [0.701, 8.116, 7.245], [10.209, 9.089, 5.226], [9.145, 5.583, 14.612], [3.133, 5.472, 11.967], [6.171, 10.5, 5.792], [0.667, 1.459, 7.682], [9.136, 7.37, 8.939], [4.958, 2.693, 13.706], [4.037, 7.507, 9.883], [5.818, 1.536, 5.331], [7.659, 10.104, 5.217], [1.819, 3.884, 7.933], [4.148, 8.184, 5.881], [5.887, 1.155, 8.532], [1.2, 8.951, 5.941], [4.926, 4.071, 5.778], [9.696, 1.158, 8.273], [5.078, 9.391, 5.291], [6.869, 1.134, 9.762], [5.673, 3.775, 12.752], [1.77, 10.483, 5.952], [5.759, 2.565, 7.741], [3.714, 0.497, 19.72], [3.84, 2.238, 23.142], [-0.16, 9.241, 21.554], [6.21, 3.957, 19.911], [6.293, 2.197, 17.964], [4.786, 9.214, 19.502], [6.506, 7.487, 22.039], [4.346, 0.344, 14.997], [3.842, 5.736, 23.141], [2.697, 0.488, 23.564], [3.625, 9.303, 17.651], [5.139, 7.486, 23.512], [8.979, 7.514, 19.774], [-0.158, 5.74, 21.554], [5.09, 9.24, 21.556], [1.074, 9.348, 17.967], [-0.113, 3.987, 23.509], [7.616, 2.237, 21.75], [7.618, 5.738, 21.749], [10.124, 9.227, 19.433], [8.792, 9.163, 17.756], [7.042, 7.422, 16.188], [6.244, 9.235, 18.059], [4.795, 5.803, 19.466], [3.697, 1.946, 17.57], [1.036, 0.505, 19.899], [7.946, 3.988, 23.562], [-0.151, 5.66, 19.39], [5.087, 2.239, 21.555], [2.698, 7.488, 23.563], [1.467, 5.571, 18.079], [0.995, 7.499, 19.76], [-0.163, 2.236, 21.551], [9.092, 2.236, 23.138], [2.696, 3.988, 23.566], [9.073, 6.104, 17.677], [5.138, 3.987, 23.511], [9.094, 9.237, 23.142], [6.245, 0.509, 19.891], [9.091, 5.736, 23.139], [-0.11, 0.489, 23.511], [7.523, 0.447, 18.263], [1.255, 3.988, 22.038], [2.368, 9.239, 21.752], [2.47, 3.826, 17.429], [5.09, 5.737, 21.554], [7.052, 0.466, 16.072], [6.191, 7.501, 19.911], [9.116, 3.979, 19.43], [7.948, 0.49, 23.566], [3.842, 9.238, 23.14], [6.505, 0.488, 22.04], [9.01, 0.489, 19.637], [7.566, 7.504, 18.342], [2.208, 7.538, 18.026], [3.618, 7.541, 19.701], [2.365, 2.239, 21.753], [2.369, 5.737, 21.752], [4.887, 2.316, 19.442], [5.138, 0.489, 23.513], [1.254, 0.487, 22.037], [2.333, 0.467, 18.279], [0.994, 3.921, 19.962], [7.617, 9.238, 21.758], [1.257, 7.488, 22.038], [3.774, 4.061, 19.167], [7.948, 7.485, 23.565], [-0.111, 7.489, 23.51], [6.504, 3.988, 22.038], [8.928, 1.949, 17.552], [5.379, 5.886, 16.194], [-0.235, 2.27, 19.399], [1.167, 7.355, 16.105], [1.871, 9.374, 13.699], [3.73, 0.825, 13.086], [3.985, 6.464, 17.529], [1.204, 2.186, 17.925], [10.419, 2.116, 11.736], [6.268, 2.969, 11.462], [5.426, 9.197, 15.987], [8.073, 0.997, 11.982], [9.449, 7.347, 15.858], [1.586, 3.794, 15.693], [0.679, 3.425, 13.913], [0.473, 1.115, 14.348], [6.319, 5.753, 18.06], [5.249, 2.181, 15.91], [7.573, 3.962, 18.083], [9.786, 9.386, 14.782], [4.275, 4.203, 16.248], [2.403, 7.29, 14.377], [9.067, 1.068, 15.584]]}, "notes_on_the_results": {"known_limit": "Where our DFT code holds a lanthanide's 4f shell in the core, it uses pslibrary's PAW files with an added f projector. That projector was set by agreement with VASP, so a repeat in VASP isn't wholly independent. "}, "run_times": ["melt and quench of 2 cells with the learned potential PET-MAD, 64 runs (164 atoms): 1,967 to 5,433 s each on 4 vCPUs (AMD EPYC, Intel Xeon).", "r²SCAN relaxation in our DFT code, 128 runs (164 atoms): 155 to 978 s each on 16 vCPUs (AMD EPYC, Intel Xeon).", "HSE06 single point in our DFT code, 4 runs (164 atoms): 608 to 1,750 s each on 16 vCPUs (AMD EPYC, Intel Xeon)."]}